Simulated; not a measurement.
{"formula": "PdTe2Se4", "space_group": "Cmmm", "property": "plasma frequency and Fermi velocity", "method": {"name": "r²SCAN+rVV10", "program": "The DFT code and BoltzTraP2 26.3.1", "known_error": "In our tests on 28 metals, its plasma frequencies missed the measured ones by 13% in the median and were mostly too high, most of all in the magnets Fe and FeSn, at 1.7 and 2.6 times the measured."}, "notes": ["BoltzTraP2 interpolated the bands from 1233 irreducible k-points. The sums over the Fermi surface are at 300 K, without spin–orbit coupling. The plasma frequency is Drude's, unscreened. All electrons are taken to have one mean free path λ, which isn't calculated. Correlations that make electrons heavier are left out."], "structure": {"cell": {"a": 8.696, "b": 11.181, "c": 3.879}, "sites": [["Pd", "2a", 0, 0, 0], ["Te", "4f", 0.25, 0.25, 0.5], ["Se", "4h", 0.1993, 0, 0.5], ["Se", "4i", 0, 0.2329, 0]], "relaxed_in": "r²SCAN+rVV10", "starting_structure": "a calculated one from the Alexandria database"}, "values": {"plasma_frequency_eV": 4.84, "rms_fermi_velocity_1e5_m_per_s": 6.89, "resistivity_times_mean_free_path_1e-16_ohm_m2": 16.3, "lowest_plasma_frequency_eV": 4.51, "highest_plasma_frequency_eV": 5.27, "resistivity_times_mean_free_path_along_best_axis_1e-16_ohm_m2": 14.2, "resistivity_times_mean_free_path_along_worst_axis_1e-16_ohm_m2": 18.0}, "ground_state": {"method": "r²SCAN+rVV10", "program": "dft", "energy_above_hull_meV_per_atom": 112, "magnetic_order": "none"}, "notes_on_the_results": {"notes": ["The plasma frequency is 5.27 eV along a, 4.70 along c and 4.51 along b, with a root mean square of 4.84. On their own k-mesh, these sums have 0.51 states per eV and atom at the Fermi level.", "The resistivity times λ is 14.2 × 10⁻¹⁶ Ω m² along a, 17.3 along c and 18.0 along b, with a harmonic mean of 16.3."]}, "run_times": {"this_property": ["r²SCAN+rVV10 single point with band energies, 8 runs (7 atoms, 240 k-points): from 6 s (bands at 74 k-points) to 25 s (bands at 320 k-points) on 16 vCPUs (AMD EPYC), summing to 2.1 min.", "BoltzTraP2, band interpolation and Boltzmann transport, 4 runs (7 atoms, 4 bands): from 6 s (74 irreducible k-points) to 13 s (1,233 irreducible k-points) on 4 vCPUs (AMD EPYC), summing to 34 s.", "Together these used 36 vCPU-minutes."]}}